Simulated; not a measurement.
{"formula": "MgTe", "space_group": "I4/m", "property": "electric field gradients and quadrupole couplings", "method": {"name": "r²SCAN+rVV10", "program": "dft", "known_error": "In our tests on 74 crystals, 83 quadrupole couplings of various elements lay typically 10% from the measured ones, and within 25% four times in five, though small ones can be far off."}, "notes": ["The gradients are for atoms at rest. Vzz is the tensor's principal value of largest size. A coupling is the size of eQVzz/h, for the isotope's tabulated quadrupole moment Q (Stone, IAEA, INDC(NDS)-0833, 2021).", "Spin–orbit coupling is left out, which can move the gradients at and beside Te. In our tests it moved some heavy elements' by next to nothing, and Bi's in Bi₂Se₃ by over half.", "The remaining notes are on the crystal's structure and ground state.", "The gap in r²SCAN+rVV10 is typically 20 to 30% too narrow, by our tests.", "With spin–orbit coupling a gap in r²SCAN+rVV10 is usually too narrow, so it needn't be nearer the real one than the gap without."], "caution": "Some of these results are doubtful; see the notes after them.", "structure": {"cell": {"a": 11.714, "c": 4.55}, "sites": [["Mg", "8h", 0.1337, 0.2948, 0], ["Te", "8h", 0.1007, 0.7234, 0]], "relaxed_in": "r²SCAN+rVV10", "starting_structure": "a calculated one from the Alexandria database"}, "values": {"sites": {"Mg": {"Vzz_1e21_V_per_m2": 0.65, "asymmetry": 0.26, "Vzz_axis": "at right angles to c", "isotope": "25Mg", "quadrupole_coupling_size_MHz": 3.13, "highest_NQR_line_MHz": 0.928}, "Te": {"Vzz_1e21_V_per_m2": 6.61, "asymmetry": 0.93}}}, "ground_state": {"method": "r²SCAN+rVV10", "program": "dft", "energy_above_hull_meV_per_atom": 111, "magnetic_order": "none"}, "notes_on_the_results": {"notes": ["Where the asymmetry is near 1, Vzz's sign and axis say little.", "The remaining notes are on the crystal's structure and ground state.", "The crystal lies 111 meV per atom above another structure of this formula, a measured one (COD 1538744) in space group P6_3mc."]}, "run_times": {"this_property": ["r²SCAN+rVV10 single point with electric field gradients (8 atoms, 160 k-points): 25 s on 4 vCPUs (Intel Xeon)."]}}